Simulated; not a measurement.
{"property": "hyperfine couplings of a paramagnetic defect, as ESR and ENDOR would see them", "host": "α-Al₂O₃", "formula": "Al2O3", "defect": "an interstitial Ru", "symbol": "Ru_i", "charge": 1, "spin_S": "1/2", "method": "Every coupling is calculated by DFT, and not measured, in the plane-wave PAW program VASP 6.6.1 (a patched build), with the tensors as in Szász, Hornos, Marsman and Gali (Phys. Rev. B 88, 075202). Each is under its method's name: the screened hybrid HSE06; DD-PBE0, an unscreened hybrid with a share of 1/ε∞ = 0.322 of exact exchange (with ε∞ from r²SCAN in our DFT code); the meta-GGA r²SCAN; or the GGA PBEsol. With less exact exchange a trapped carrier tends to spread further. The cell has 190 sites, on r²SCAN's lattice from our DFT code, with the Γ point alone, a cutoff of 400 eV and the PAW files Al_GW, O and Ru_sv_GW. The starting structure and the spin came from an earlier search over sites, shapes and spins, in r²SCAN and HSE06 in our DFT code. HSE06 relaxed it at that spin, aiming at forces under 0.05 eV/Å. Each method was then made self-consistent at that one structure and spin, from HSE06's orbitals. The contact term includes VASP's perturbative term for the core's polarisation at O and Ru, which VASP finds with a GGA's potential in every method. It leaves out the frozen core's polarisation at Al. The calculation is scalar-relativistic, with no spin–orbit coupling, and so has no g shift and no orbital term. It has no vibrations either. Nuclear spins, moments and abundances are from EasySpin's table, after Stone (IAEA INDC(NDS)-0658 and 0650).", "lab_check": "For transition-metal guests' own nuclei, the method missed its check against 28 measured couplings: HSE06's median error in a coupling's size was 39%, with 8 within 30%. DD-PBE0's was 39%, r²SCAN's 51% and PBEsol's 48%. Even the 16 d³ and d⁵ ions of V to Fe, which have little orbital moment, were all too small in size in HSE06, by 30 to 57%. The 5 d⁷ and d⁸ ions of Co, Ni and Cu, whose orbital term is left out, were all too large, by 15 to 216%. For nuclei other than transition-metal guests' own, the method passed its check against 73 measured couplings of 45 centres: HSE06's median error in a coupling's size was 7%, with 65 within 30%. DD-PBE0's was 7%, r²SCAN's 10% and PBEsol's 19%. HSE06's median error in 16 measured quadrupole couplings' sizes was 8%, and 58 of 71 centres had the point group of their source's model. Signs weren't checked, and many of the measured values were read from abstracts or from others' tables. Another 8 measured centres have no finished calculation.", "known_error": "In tests in HSE06 on a few centres, the largest coupling of the atom with the most spin changed by up to 7% in a cell twice as large (5 centres, in SiC, AlN, Si₃N₄ and HfO₂), by up to 3% with a higher cutoff and finer grids (9 centres), and by under 1% when relaxed further (10). In the first two of those tests, weaker couplings changed by up to 11% and 6%. All of those were at the Γ point. For five more centres in smaller cells of InGaZnO₄, In₂O₃ and ZnO, three of them at a mean-value point, the higher cutoff and finer grids changed none by over 4%. In narrower gaps the spin reaches further, and the errors are larger: for Se⁺ in Si, in PBEsol, 512 sites on a mesh changed the nearest Si's coupling by about 20%, and a weaker one by over a factor of two. Each PAW file was tested on a few small radicals or free ions, against all-electron X2C in PySCF in the same functional, with the coupling's operator by our own code. Each isotope below has VASP's error in a for the worst test with s-like spin, and for the worst with pure p or d spin, whose a comes from polarisation alone, where there was such a test. Those errors are percentages of the all-electron HSE06 value, and a positive one lies on the side away from zero. With p or d spin, much of r²SCAN's and PBEsol's difference from HSE06 in a is this error in the core's treatment, so b and the atoms' spins compare the functionals more fairly. The field gradients weren't tested in that way. Quadrupole couplings of B, Zn, Ga, Ge and In may be somewhat off. Searching 47 defects again, with three times the random moves, found a state that was over 0.1 eV lower at 5 of their 154 stable charges (3%), all in oxides.", "definitions": "Couplings are for H = S·A·I, with the state's whole spin S, and include the sign of the isotope's magnetic moment. The isotropic part a is the contact term. The axial part b is half of the dipolar principal value of largest size, so an axial tensor has a + 2b along its axis and a − b across it. At g = 2, 28.0 MHz splits a line by 1 mT. Vzz is the electric field gradient's principal value of largest size, and η is |Vxx − Vyy|/|Vzz|. In the methods other than HSE06, b and Vzz are from the principal values whose axes lie nearest to HSE06's. An atom's spin is the net spin, in electrons, of all the space that is nearer to it than to any other atom, so a vacancy's is shared among its neighbours. The parts by angular momentum are those within its PAW sphere, which misses much of a diffuse orbital and can take in some of a neighbour's. Places are in Å from the defect's middle. They and the axes are in the Cartesian frame of the primitive cell below. A small v is a vacancy.", "notes": ["Spin lies in the d shell of Ru. Except in high-spin d⁵ and octahedral d³, the missing orbital term can change its couplings by up to a factor of three, or even their sign.", "The quadrupole coupling of Al may be somewhat too small, through its PAW file.", "The quadrupole coupling of Ru may be somewhat off, through its PAW file."], "structure_in_HSE06": {"in_words": "One Ru lies between the sites, with 6 O at 2.08 to 2.23 Å and 2 Al at 2.23 to 2.24 Å.", "atoms_as_element_x_y_z_spin": ["Ru 0.00 0.00 0.00 0.77", "O -1.75 0.08 1.12 0.00", "O 1.75 -0.08 -1.12 0.00", "O -0.95 -1.48 -1.10 0.00", "O 0.95 1.48 1.10 0.00", "O -0.86 1.65 -1.23 0.10", "O 0.87 -1.65 1.23 0.10", "Al -0.02 0.06 -2.23 0.00", "Al 0.02 -0.06 2.23 0.00"]}, "spin_on_all_atoms_by_element": {"HSE06": {"Al": 0.0, "O": 0.23, "Ru": 0.77}, "DD-PBE0": {"Al": -0.01, "O": 0.23, "Ru": 0.78}, "r²SCAN": {"Al": 0.0, "O": 0.24, "Ru": 0.76}, "PBEsol": {"Al": 0.01, "O": 0.27, "Ru": 0.72}}, "isotopes": {"¹⁰¹Ru": {"I": "5/2", "γ/2π_MHz/T": -2.195, "Q_barn": 0.46, "natural_abundance_percent": 17.06, "tests_on_radicals": {"with pure d spin": {"all_electron_a_in_HSE06_MHz": 149, "VASP's_error_percent": {"HSE06": 1, "r²SCAN": 4, "PBEsol": 0}}}}, "¹⁷O": {"I": "5/2", "γ/2π_MHz/T": -5.774, "Q_barn": -0.0256, "natural_abundance_percent": 0.038, "tests_on_radicals": {"with s-like spin": {"all_electron_a_in_HSE06_MHz": -275, "VASP's_error_percent": {"HSE06": 3, "r²SCAN": 15, "PBEsol": 6}}, "with pure p spin": {"all_electron_a_in_HSE06_MHz": -58.8, "VASP's_error_percent": {"HSE06": 5, "r²SCAN": 69, "PBEsol": 19}}, "VASP's_error_in_b_in_HSE06_percent": 2}}, "²⁷Al": {"I": "5/2", "γ/2π_MHz/T": 11.103, "Q_barn": 0.1466, "natural_abundance_percent": 100.0, "tests_on_radicals": {"with s-like spin": {"all_electron_a_in_HSE06_MHz": 640, "VASP's_error_percent": {"HSE06": -1, "r²SCAN": -5, "PBEsol": 0}}, "with pure p spin": {"all_electron_a_in_HSE06_MHz": -118, "VASP's_error_percent": {"HSE06": 4, "r²SCAN": 11, "PBEsol": -4}}, "VASP's_error_in_b_in_HSE06_percent": 0}}}, "about_the_shells": "No symmetry was imposed on the runs. The approximate point group has those of the crystal's operations that keep the nearby atoms within 0.07 Å (0.2 Å in a flexible network, if its bonds match), and the main spins and their couplings within 15%, in HSE06 or on a mesh if one was run. Spins and tensors are averaged over it, since the supercell and its k-point often have less symmetry than the defect. Where they split like nuclei by more than that, the group found is too low. A shell is the nuclei of one element that lie about as far from the defect's middle and whose principal values match within about 5% of the largest, by symmetry or by chance. Its values are their mean, and its place, neighbours and axis are those of one of them. Only the defect's own atoms, those with the most spin and the most strongly coupled are given, and none that lies nearly as close to the defect's image in the next cell. The values are for one frozen structure, whose spin can be gathered on fewer atoms than ESR finds. A real centre that hops or tunnels between like distortions shows their average, and one on another of the host's sites may differ.", "approximate_point_group": "Ci", "shells": [{"nucleus": "¹⁰¹Ru", "count": 1, "role": "the defect's own and the one with the most spin in HSE06", "place_Å": "0.00 0.00 0.00", "neighbours": "6 O at 2.08 to 2.23 Å and 2 Al at 2.23 to 2.24 Å", "spin_on_each_atom": {"HSE06": 0.767, "DD-PBE0": 0.778, "r²SCAN": 0.759, "PBEsol": 0.716}, "spin_in_its_sphere_in_HSE06": {"s": 0.006, "p": -0.001, "d": 0.755}, "isotropic_a_MHz": {"HSE06": 42.5, "DD-PBE0": 53.7, "r²SCAN": 57.1, "PBEsol": 6.64}, "core's_part_of_a_in_HSE06_MHz": 20.9, "axial_b_MHz": {"HSE06": -34.0, "DD-PBE0": -33.8, "r²SCAN": -31.8, "PBEsol": -34.3}, "principal_values_in_HSE06_MHz": [81.6, 71.3, -25.5], "axis_of_b_in_HSE06": "-0.38 0.75 -0.54", "quadrupole_coupling_eQVzz/h_MHz": {"HSE06": -121, "DD-PBE0": -120, "r²SCAN": -122, "PBEsol": -126}, "η_in_HSE06": 1.0}, {"nucleus": "¹⁷O", "count": 2, "place_Å": "0.87 -1.65 1.23", "from_the_nearest_atom_with_the_most_spin_Å": 2.23, "neighbours": "4 Al at 1.86 to 2.06 Å and 1 Ru at 2.23 Å", "spin_on_each_atom": {"HSE06": 0.103, "DD-PBE0": 0.101, "r²SCAN": 0.107, "PBEsol": 0.114}, "spin_in_its_sphere_in_HSE06": {"s": 0.011, "p": 0.076}, "isotropic_a_MHz": {"HSE06": -101, "DD-PBE0": -100, "r²SCAN": -110, "PBEsol": -107}, "core's_part_of_a_in_HSE06_MHz": 12.4, "axial_b_MHz": {"HSE06": -16.6, "DD-PBE0": -16.4, "r²SCAN": -17.2, "PBEsol": -17.6}, "principal_values_in_HSE06_MHz": [-134, -84.2, -83.9], "axis_of_b_in_HSE06": "-0.43 0.73 -0.53", "quadrupole_coupling_eQVzz/h_MHz": {"HSE06": 1.49, "DD-PBE0": 1.5, "r²SCAN": 1.41, "PBEsol": 1.39}, "η_in_HSE06": 0.92}, {"nucleus": "²⁷Al", "count": 2, "place_Å": "0.02 -0.06 2.23", "from_the_nearest_atom_with_the_most_spin_Å": 2.24, "neighbours": "6 O at 1.81 to 2.13 Å and 1 Ru at 2.24 Å", "spin_on_each_atom": {"HSE06": -0.003, "DD-PBE0": -0.004, "r²SCAN": -0.003, "PBEsol": -0.001}, "spin_in_its_sphere_in_HSE06": {"s": -0.002, "p": -0.002, "d": -0.001}, "isotropic_a_MHz": {"HSE06": -14.2, "DD-PBE0": -15.1, "r²SCAN": -11.9, "PBEsol": -10.1}, "axial_b_MHz": {"HSE06": 0.99, "DD-PBE0": 0.98, "r²SCAN": 1.02, "PBEsol": 1.05}, "principal_values_in_HSE06_MHz": [-15.3, -15.2, -12.2], "axis_of_b_in_HSE06": "0.02 -0.01 1.00", "quadrupole_coupling_eQVzz/h_MHz": {"HSE06": -7.38, "DD-PBE0": -7.22, "r²SCAN": -7.59, "PBEsol": -7.96}, "η_in_HSE06": 0.04}, {"nucleus": "²⁷Al", "count": 2, "place_Å": "0.02 -2.81 2.45", "from_the_nearest_atom_with_the_most_spin_Å": 3.73, "neighbours": "6 O at 1.82 to 1.99 Å", "spin_on_each_atom": {"HSE06": 0.003, "DD-PBE0": 0.003, "r²SCAN": 0.004, "PBEsol": 0.005}, "spin_in_its_sphere_in_HSE06": {"s": 0.001, "p": 0.001, "d": 0.001}, "isotropic_a_MHz": {"HSE06": 9.27, "DD-PBE0": 8.18, "r²SCAN": 10.9, "PBEsol": 15.2}, "axial_b_MHz": {"HSE06": 1.05, "DD-PBE0": 1.01, "r²SCAN": 1.09, "PBEsol": 1.21}, "principal_values_in_HSE06_MHz": [11.4, 8.4, 8.03], "axis_of_b_in_HSE06": "-0.54 -0.57 0.61", "quadrupole_coupling_eQVzz/h_MHz": {"HSE06": -5.58, "DD-PBE0": -5.63, "r²SCAN": -5.38, "PBEsol": -5.39}, "η_in_HSE06": 0.44}, {"nucleus": "¹⁷O", "count": 4, "place_Å": "-0.95 -1.48 -1.10", "from_the_nearest_atom_with_the_most_spin_Å": 2.08, "neighbours": "4 Al at 1.89 to 2.13 Å and 1 Ru at 2.08 Å", "spin_on_each_atom": {"HSE06": 0.004, "DD-PBE0": 0.004, "r²SCAN": 0.003, "PBEsol": 0.006}, "spin_in_its_sphere_in_HSE06": {"s": 0.001}, "isotropic_a_MHz": {"HSE06": -5.51, "DD-PBE0": -5.56, "r²SCAN": -5.6, "PBEsol": -4.64}, "core's_part_of_a_in_HSE06_MHz": 0.15, "axial_b_MHz": {"HSE06": -1.56, "DD-PBE0": -1.56, "r²SCAN": -1.45, "PBEsol": -1.61}, "principal_values_in_HSE06_MHz": [-8.62, -4.07, -3.84], "axis_of_b_in_HSE06": "0.27 0.85 0.46", "quadrupole_coupling_eQVzz/h_MHz": {"HSE06": 2.17, "DD-PBE0": 2.14, "r²SCAN": 2.15, "PBEsol": 2.24}, "η_in_HSE06": 0.9}, {"nucleus": "¹⁷O", "count": 2, "place_Å": "1.66 -2.89 3.30", "from_the_nearest_atom_with_the_most_spin_Å": 4.69, "neighbours": "4 Al at 1.85 to 1.99 Å", "spin_on_each_atom": {"HSE06": 0.004, "DD-PBE0": 0.003, "r²SCAN": 0.004, "PBEsol": 0.005}, "spin_in_its_sphere_in_HSE06": {"p": 0.002}, "isotropic_a_MHz": {"HSE06": -4.45, "DD-PBE0": -4.08, "r²SCAN": -5.46, "PBEsol": -6.8}, "core's_part_of_a_in_HSE06_MHz": 0.29, "axial_b_MHz": {"HSE06": -0.57, "DD-PBE0": -0.55, "r²SCAN": -0.64, "PBEsol": -0.71}, "principal_values_in_HSE06_MHz": [-5.6, -3.88, -3.87], "axis_of_b_in_HSE06": "0.30 -0.46 0.83", "quadrupole_coupling_eQVzz/h_MHz": {"HSE06": 2.29, "DD-PBE0": 2.3, "r²SCAN": 2.19, "PBEsol": 2.14}, "η_in_HSE06": 0.66}, {"nucleus": "²⁷Al", "count": 2, "place_Å": "0.02 -2.83 -0.21", "from_the_nearest_atom_with_the_most_spin_Å": 2.84, "neighbours": "6 O at 1.84 to 2.05 Å", "spin_on_each_atom": {"HSE06": -0.001, "DD-PBE0": -0.002, "r²SCAN": -0.001, "PBEsol": -0.001}, "spin_in_its_sphere_in_HSE06": {"p": -0.001}, "isotropic_a_MHz": {"HSE06": -3.16, "DD-PBE0": -3.2, "r²SCAN": -3.11, "PBEsol": -2.94}, "axial_b_MHz": {"HSE06": 0.7, "DD-PBE0": 0.69, "r²SCAN": 0.71, "PBEsol": 0.72}, "principal_values_in_HSE06_MHz": [-3.94, -3.78, -1.77], "axis_of_b_in_HSE06": "0.00 1.00 0.08", "quadrupole_coupling_eQVzz/h_MHz": {"HSE06": -1.95, "DD-PBE0": -1.97, "r²SCAN": -1.86, "PBEsol": -1.88}, "η_in_HSE06": 0.66}, {"nucleus": "²⁷Al", "count": 2, "place_Å": "2.40 -1.38 -2.41", "from_the_nearest_atom_with_the_most_spin_Å": 3.67, "neighbours": "6 O at 1.84 to 1.97 Å", "spin_on_each_atom": {"HSE06": 0.001, "DD-PBE0": 0.001, "r²SCAN": 0.001, "PBEsol": 0.001}, "isotropic_a_MHz": {"HSE06": 1.57, "DD-PBE0": 1.49, "r²SCAN": 1.57, "PBEsol": 1.63}, "axial_b_MHz": {"HSE06": 0.39, "DD-PBE0": 0.39, "r²SCAN": 0.38, "PBEsol": 0.39}, "principal_values_in_HSE06_MHz": [2.35, 1.21, 1.14], "axis_of_b_in_HSE06": "-0.54 0.48 0.69", "quadrupole_coupling_eQVzz/h_MHz": {"HSE06": -2.44, "DD-PBE0": -2.48, "r²SCAN": -2.32, "PBEsol": -2.3}, "η_in_HSE06": 0.9}], "agreement_between_methods": {"about": "Each is against HSE06. The overlap is 1 − Σ|s − s′|/Σ(|s| + |s′|) over all atoms, and is 1 where their spins are the same. The counts and the mean are over the shells above that have a principal value of 5 MHz or more in HSE06, and the mean is of the changes' sizes, in the principal value whose axis lies nearest to that of HSE06's largest.", "DD-PBE0": {"overlap_of_the_atoms'_spins": 0.99, "shells_with_the_same_sign_of_a": "6 of 6", "same_strongest_shell": true, "mean_change_in_the_largest_principal_value_percent": 6}, "r²SCAN": {"overlap_of_the_atoms'_spins": 0.99, "shells_with_the_same_sign_of_a": "6 of 6", "same_strongest_shell": true, "mean_change_in_the_largest_principal_value_percent": 12}, "PBEsol": {"overlap_of_the_atoms'_spins": 0.95, "shells_with_the_same_sign_of_a": "6 of 6", "same_strongest_shell": true, "mean_change_in_the_largest_principal_value_percent": 31}}, "host_crystal": {"space_group": "R-3c", "primitive_cell_Å": ["-4.7596 0.0000 0.0000", "2.3798 -4.1219 0.0000", "-2.3798 1.3740 4.3321"], "supercell_matrix": [[-2, -3, -1], [0, 2, -1], [3, 0, -1]], "nearest_image_Å": 12.7}, "run_times": ["a rough start in PBEsol or PBEsol+U, an HSE06 relaxation, and the couplings in HSE06 and then in the three other methods, in VASP (191 atoms): 4,397 s on 16 vCPUs (AMD EPYC)."]}